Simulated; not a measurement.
{"property": "adsorption energy", "adsorbate": "EtSH", "adsorbate_name": "ethanethiol", "adsorbate_formula": "C2H6S", "surface": "bare Re(0001)", "series": ["Adsorption of EtSH on the close-packed faces of bare metals, changing the metal"], "definition": "The energy of the slab with one adsorbate, less those of the relaxed clean slab and the free adsorbate, so that a negative one means binding. It has no zero-point, thermal or spin–orbit term.", "method": "Plane-wave PAW DFT, with a dipole correction and Gaussian smearing of 0.2 eV, extrapolated to none. r²SCAN+rVV10 relaxed the slabs at a cutoff of 570 eV with a shifted 2×2 mesh, and their energies are single points with a Γ-centred 3×3 mesh. rev-vdW-DF2 and vdW-DF2 each relaxed the lowest structure and its references again, with no search of its own (so a looser form may be lower in it) and with the slab scaled to its own lattice, at 510 eV (570 for vdW-DF2). The free adsorbate is in a box, at Γ with 0.01 eV of smearing, relaxed from a conformer that the learned potential OrbMol chose. The DFT code's cutoffs are the middle of a smooth edge, and its single points have its search for lower electronic states. The slab's runs have no spin.", "slab": "The slab was cut from the bulk crystal, with 4 atomic layers. The lowest 2 are held at the bulk's places. Its cell has 64 Re, and one adsorbate on one side, which is 0.95 per nm².", "search": "The learned potential PET-MAD with D3 and another learned potential proposed poses from 240 starts and 48 further moves. DFT took a few steps in 13 trials, and went on to relax 5. The search was for the whole molecule, and didn't look for its reactions, whose products may lie much lower. Starts were put in contact, so a barrier may lie between the gas and a structure here.", "known_errors": "Against 16 measured energies of NH₃ and small organic molecules on Cu, Ag, Au and Pt, r²SCAN+rVV10 failed our check. It missed them by 0.22 eV on average (31% of their mean), always binding too strongly, and changes between like cases by 0.22 eV (42%). The other methods' errors in the energies were 11% in rev-vdW-DF2, 34% in vdW-DF2 and 55% in RPBE (4 cases). Against the RPA on its own structures, on Cu, Ru, Mo and TiN, r²SCAN+rVV10 bound molecules more strongly by 0.42 eV on average (44%, in 38 cases), and atoms and radicals by 0.45 eV (12%, in 17). rev-vdW-DF2 did so by 21% and 13%. In 70 random cases, two searches that were at least as thorough as this one differed by over 0.05 eV in five (by up to 1.2 eV, or about 50%), and in a sixth only one of them found a minimum with the molecule whole. So a lower structure is missed in a few per cent or more. In 25 cases, 1.3 to 2 times the area moved the energy by 0.02 eV on average (1%), and 0.19 at most. On ten metallic faces two more held layers moved CO's and O's energies by 0.06 eV on average (2%), and by 0.13 at most.", "adsorption_energy_eV": {"r²SCAN+rVV10": -1.9, "rev-vdW-DF2": -1.64, "vdW-DF2": -0.81}, "agreement": "The 3 functionals agree on the sign. They span 1.09 eV, or 57% of r²SCAN+rVV10's value.", "lower_product_from_another_start": {"about": "So in r²SCAN+rVV10 the whole adsorbate is at best metastable. The barrier to this wasn't calculated and may be high, and other products may lie lower.", "binding": "It is split into C2H5S (bonded to the surface's Re) and H (bonded to the surface's Re). Within the adsorbate 1 S–H bond opened.", "energy_from_the_same_zero_eV": {"r²SCAN+rVV10": -3.24, "rev-vdW-DF2": -2.89, "vdW-DF2": -1.86}}, "log10_of_the_desorption_rate_per_s": {"about": "Only an estimate, which takes the binding energy for the barrier. Its prefactor of 1e16 per second is assumed, and could be off by two or three powers of ten. Each 0.1 eV of error in the energy is about another, and r²SCAN+rVV10 mostly binds too strongly, so the true rate is probably higher, and may lie outside the range. A reaction may come first.", "150 °C": {"r²SCAN+rVV10": -7, "range_over_the_functionals": [-7, 6]}, "300 °C": {"r²SCAN+rVV10": -1, "range_over_the_functionals": [-1, 9]}}, "in_r²SCAN+rVV10": {"geometry": {"about": "A bond here is a distance within 0.4 Å of the sum of two covalent radii, or 0.3 Å with H.", "binding": "Its S is bonded to 2 Re of the surface.", "bonds_to_the_surface": {"adsorbate S (which had bonds to 1 C and 1 H) to surface Re": {"ang": [2.37, 2.38], "bond_index_ICOBI": [0.43, 0.42]}}, "height_of_its_lowest_S_over_the_outermost_Re_ang": 2.0, "its_most_changed_bonds_free_and_adsorbed_ang": {"S–H": [[1.343, 1.366]], "S–C": [[1.822, 1.838]]}, "angles_free_and_adsorbed_deg": {"at its bonded S": [[96.6], [95.9]]}, "largest_move_in_the_slab_but_for_H_ang": {"Re": 0.1}, "shortest_distance_to_its_periodic_images_ang": 7.68}, "parts_of_the_energy_eV": {"straining_the_slab": 0.16, "straining_the_adsorbate": 0.03, "joining_the_two_in_those_shapes": -2.09}, "rVV10's_term_within_the_whole_eV": -0.43, "bader_charges_e": {"net_on_the_adsorbate's_atoms": -0.11, "at_its_closest_bonds_before_and_after": {"adsorbate S (which had bonds to 1 C and 1 H)": [0.0, -0.18], "surface Re": [-0.08, 0.03]}}, "dipole_of_the_free_adsorbate_debye": 1.72, "work_function_clean_and_covered_eV": [5.11, 4.01], "d_band_centre_of_the_clean_site_from_the_fermi_level_eV": {"Re": -0.39}, "other_relaxed_structures": [{"binding": "Its S is bonded to 2 Re of the surface.", "closest_bonds": ["adsorbate S (which had bonds to 1 C and 1 H) to surface Re, 2.38 Å", "adsorbate S (which had bonds to 1 C and 1 H) to surface Re, 2.38 Å"], "energy_from_the_same_zero_eV": -1.85}], "structure": {"about": "In Å, from the slab's nearest atom, with z along the outward normal.", "cell_ang": [[11.006, 0.0, 0.0], [-5.503, 9.532, 0.0], [0.0, 0.0, 28.0]], "adsorbate": ["C 0.03 1.41 3.85", "C -1.31 1.35 3.16", "S -1.39 0.00 1.92", "H 0.05 2.24 4.55", "H 0.24 0.49 4.40", "H 0.83 1.56 3.11", "H -2.15 1.19 3.85", "H -1.53 2.25 2.58", "H -1.37 -1.03 2.82"], "nearest_atoms_of_the_slab": ["Re 0.00 0.00 0.00", "Re -2.80 0.00 0.00", "Re -1.40 2.43 -0.11", "Re -1.40 -2.42 -0.11", "Re 1.35 2.40 -0.10", "Re -4.15 2.40 -0.10", "Re -2.77 4.78 -0.10", "Re -0.02 4.78 -0.09", "Re 2.72 0.01 -0.10", "Re -1.40 0.79 -2.13"]}}, "as_the_other_functionals_relaxed_it": {"rev-vdW-DF2": {"lattice_longer_by_percent": 0.5, "bond_from_its_S_to_Re_ang": 2.39}, "vdW-DF2": {"lattice_longer_by_percent": 3.0, "bond_from_its_S_to_Re_ang": 2.51}}, "orbital_levels_from_the_vacuum_eV": {"about": "An empty level within 1.2 eV of the vacuum is left out.", "r²SCAN+rVV10": {"free_adsorbate": {"highest_filled": -5.78}}}, "runs_below": "They are those on the slab with its adsorbate, and any that ran out of memory. The references' had like inputs, and are left out with their warnings. The first steps were stopped after six on purpose, which the DFT code can call a failure.", "run_times": ["relaxations with a learned potential, and not DFT (73 atoms): 33 s on one shared H100.", "search for poses with the learned potential PET-MAD-S 1.6.0 and D3 (73 atoms): 1,077 s on 16 vCPUs (AMD EPYC).", "r²SCAN+rVV10 first steps from several poses in the DFT code, 4 runs (73 atoms): 796 to 854 s each on 8 vCPUs (AMD EPYC, Intel Xeon).", "r²SCAN+rVV10 relaxation, 4 runs (73 atoms): 338 to 690 s each on 8 vCPUs (Intel Xeon).", "run in the DFT code that needed more memory: 517 s on 8 vCPUs (AMD EPYC).", "r²SCAN+rVV10 single point (73 atoms): 455 s on 16 vCPUs (AMD EPYC).", "r²SCAN+rVV10 single point, 2 runs (73 atoms): 596 to 950 s each on 8 vCPUs (Intel Xeon).", "rev-vdW-DF2 relaxation, 2 runs (73 atoms): 228 to 606 s each on 8 vCPUs (Intel Xeon).", "rev-vdW-DF2 single point, 2 runs (73 atoms): 144 to 147 s each on 8 vCPUs (Intel Xeon).", "vdW-DF2 relaxation, 2 runs (73 atoms): 273 to 865 s each on 8 vCPUs (AMD EPYC, Intel Xeon).", "vdW-DF2 single point, 2 runs (73 atoms): 86 to 188 s each on 8 vCPUs (AMD EPYC, Intel Xeon)."]}